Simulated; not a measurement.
{"material": "ZrO2 with La on 6.25% of the cation sites and Ta on 6.25% of the cation sites, as a (001) film at -2% biaxial strain", "series": ["Fluorite oxides with 2 La on cation sites and 2 Ta on cation sites, in a cell of 32 formula units, as a (001) film at -2% strain: the host changes", "ZrO2 with 2 X on cation sites and 2 Ta on cation sites, in a cell of 32 formula units, as a (001) film at -2% strain: the element X changes", "ZrO2 with 2 La on cation sites and 2 Ta on cation sites, in a cell of 32 formula units, as a (001) film: the strain changes"], "method": "Plane-wave PAW DFT in our DFT code, with static nuclei, in a neutral periodic cell of 32 formula units, Zr28La2Ta2O64. Structures were searched with the learned potential PET-MAD, which also proposed the steps, and relaxed on r²SCAN+rVV10's forces at the k-point (¼, ¼, ¼). Values in r²SCAN, PBEsol and LDA are each relaxed again in that functional, on its own lattice, and HSE06's are single points on the r²SCAN+rVV10 structures. Energies, gaps and charges are taken on four k-points that include Γ, after a search for lower electronic states, which also tries spin in the main method, and in the others if the gap is narrow. A gap is between the last filled and the first empty level there, a defect's included. The smooth cutoff is centred at 570 eV, or 510 eV in HSE06. The film is a bulk cell with no surfaces, whose plane is held at this strain from the same composition's stress-free polar phase (positive is tensile). It can stretch and shear out of that plane. The polar phase's long axis is a, its polar and spacer layers alternate along b, and its polar axis is c. Space groups are those of the pure oxides. The starting state was tested for a plateau by relaxing its atoms further, towards 0.001 eV/Å, and then its cell if they moved, and any fall of over 0.5 meV per formula unit was kept. The reversed states and any minimum on a route weren't tested so. The cations are in one fixed quasi-random arrangement. Coordinations are Hoppe's effective ones, with their weighted bond lengths. The dopants' and vacancies' sites aren't searched again in the reversed state, so it can differ in energy. Uniform reversal is a climbing elastic band on which the rows of anions along c are held in step, as is the ions' net shift along a and b. The atoms are otherwise free. A barrier is its top over the starting state. That top wasn't tested for a second unstable direction, so a lower way may lie beside it. The polarisation is half the charge that a reversal moves along c, by Berry phases. Those phases, and the images' and the reversed state's energies, are at (¼, ¼, ¼). The steepest slope is the field along c at which the band's own path would run downhill throughout. Nothing is relaxed in a field, so it only estimates the intrinsic coercive field. Real films switch by nuclei and moving walls, at lower fields. The free path holds no atoms, and its barrier depends on the cell's size. It was searched with PET-MAD, on which its way between the saddles rests. The other methods have only the saddle that is highest in the main one.", "known_errors": ["The checks against measurements give mean differences, for r²SCAN+rVV10 unless another method is named. Our marks were set beforehand. A value's is in brackets, and changes between compositions or stresses have to be within 50% of their size, with 80% going the right way.", "The polarisation by the tetragonal route, against spontaneous ones inferred from Y-doped HfO2 films: 12% off on 3 values (mark 20%). This met our marks.", "That polarisation, against √3 times the remanent one of (111) HfO2 films with Ce, Y or Zr: 2.1 times as large on 5 values (mark 20%); the changes are 46% off; 2 of 2 go the right way. This missed our marks. A remanent value counts only the part of a film that is polar and switches.", "The steepest slope of a uniform reversal's energy against its polarisation, on the route where it's least, against the coercive fields along c of (111) HfO2 films with Ce, Y or Zr: 7.7 times as large on 5 values (mark 50%). This missed our marks. Films switch by nuclei and moving walls.", "Barriers have no measured values. Other dopants weren't checked, nor the effects of vacancies or strain.", "VASP's r²SCAN+rVV10 differs by 4% on 22 barriers (of 74 meV per formula unit on average).", "In undoped crystals, on 24 barriers (of 106 meV per formula unit on average), the differences from the RPA are 5% for r²SCAN+rVV10, 7% for r²SCAN, 5% for PBEsol, 9% for LDA and 12% for HSE06.", "The free path is searched twice, the second time harder, and the lower sound one is kept. ", "Our DFT code warns that the Berry phases' mesh is coarse, but 2×2×4 k-points changed 15 polarisations by 0.3% at most.", "Another quasi-random arrangement of the dopants changed 48 uniform barriers by 11% on average, and 37 meV per formula unit at most."], "starting_state": {"r²SCAN+rVV10": {"a_b_c_A": [5.185, 4.995, 5.189], "angles_deg": [89.4, 89.7, 90.0], "volume_per_cation_site_A3": 33.59, "by_element": {"La": {"coordination": 6.8, "bond_A": 2.356, "bader_charge_e": 2.14}, "Zr": {"coordination": 6.7, "bond_A": 2.133, "bader_charge_e": 2.68}, "Ta": {"coordination": 6.6, "bond_A": 2.036, "bader_charge_e": 3.03}, "O": {"coordination": 3.3, "bond_A": 2.129, "bader_charge_e": -1.34}}, "mean_anion_shifts_from_fluorite_A": {"tetragonal_along_a": 0.339, "polar_along_c": 0.294, "antipolar_along_c": 0.288}, "mean_stress_in_the_plane_GPa": -9.1}, "gap_eV": {"r²SCAN+rVV10": 4.09, "HSE06": 5.21}}, "uniform_reversal": {"by the tetragonal structure": {"motion": "The threefold oxygens go back through their fluorite sites, and the same layers end polar.", "barrier_meV_per_formula_unit": {"r²SCAN+rVV10": 29.5, "r²SCAN": 29.0, "PBEsol": 26.3, "HSE06": 27.1}, "polarisation_uC_per_cm2": {"r²SCAN+rVV10": 57.2, "r²SCAN": 55.5, "PBEsol": 57.1, "LDA": 57.7}, "steepest_slope_as_a_field_there_and_back_MV_per_cm": {"r²SCAN+rVV10": [8.0, 8.8], "r²SCAN": [7.7, 8.5], "PBEsol": [7.3, 8.1], "LDA": [7.8, 7.2]}, "reversed_state's_energy_meV_per_formula_unit": {"r²SCAN+rVV10": -7.1, "r²SCAN": -7.1, "PBEsol": -6.9, "LDA": -7.2}, "r²SCAN+rVV10": {"tetragonal_minimum": "yes", "anions'_mean_travel_against_the_cations_A": 0.586, "effective_charge_of_an_anion_over_that_travel_e": -2.05, "images": {"charge_switched_uC_per_cm2": [0.0, 7.6, 16.4, 27.6, 36.5, 47.6, 60.7, 73.8, 86.9, 92.9, 100.0, 107.4, 114.4], "energy_meV_per_formula_unit": [0.0, 6.4, 20.8, 29.5, 24.2, 11.4, 3.8, 15.0, 25.3, 22.4, 12.5, -0.8, -7.1], "largest_force_left_eV_per_A": 0.04}}, "top": {"r²SCAN+rVV10": {"a_b_c_A": [5.185, 4.995, 5.192], "angles_deg": [89.2, 89.1, 90.0], "volume_per_cation_site_A3": 33.6, "by_element": {"La": {"coordination": 7.5, "bond_A": 2.381, "bader_charge_e": 2.14}, "Zr": {"coordination": 6.5, "bond_A": 2.131, "bader_charge_e": 2.69}, "Ta": {"coordination": 5.7, "bond_A": 1.998, "bader_charge_e": 3.02}, "O": {"coordination": 3.2, "bond_A": 2.128, "bader_charge_e": -1.34}}, "mean_anion_shifts_from_fluorite_A": {"tetragonal_along_a": 0.282, "polar_along_c": 0.144, "antipolar_along_c": 0.112}, "mean_stress_in_the_plane_GPa": -9.5}, "gap_eV": {"r²SCAN+rVV10": 4.23, "HSE06": 5.36}}}, "with the layers changing roles": {"motion": "The spacer layers turn polar as the polar ones turn into spacers. Halfway is the Pbcn structure, or the tetragonal one where the antipolar shift vanishes.", "barrier_meV_per_formula_unit": {"r²SCAN+rVV10": 31.9, "r²SCAN": 31.5, "PBEsol": 28.1, "HSE06": 29.6}, "polarisation_uC_per_cm2": {"r²SCAN+rVV10": 57.9, "r²SCAN": 56.2, "PBEsol": 57.8, "LDA": 58.5}, "steepest_slope_as_a_field_there_and_back_MV_per_cm": {"r²SCAN+rVV10": [8.4, 9.3], "r²SCAN": [8.2, 8.9], "PBEsol": [7.8, 8.6], "LDA": [7.0, 8.1]}, "reversed_state's_energy_meV_per_formula_unit": {"r²SCAN+rVV10": -3.8, "r²SCAN": -3.8, "PBEsol": -3.3, "LDA": -3.0}, "antipolar_shift_near_halfway_A": {"r²SCAN+rVV10": 0.01, "r²SCAN": 0.01, "PBEsol": 0.01, "LDA": 0.01}, "r²SCAN+rVV10": {"anions'_mean_travel_against_the_cations_A": 0.593, "effective_charge_of_an_anion_over_that_travel_e": -2.05, "images": {"charge_switched_uC_per_cm2": [0.0, 12.5, 28.0, 36.5, 44.6, 52.1, 59.4, 64.4, 72.0, 80.4, 88.5, 103.5, 115.8], "energy_meV_per_formula_unit": [0.0, 15.7, 31.8, 27.5, 19.8, 14.0, 12.4, 13.8, 19.2, 27.1, 31.0, 13.1, -3.8], "largest_force_left_eV_per_A": 0.04}}, "top": {"r²SCAN+rVV10": {"a_b_c_A": [5.185, 4.995, 5.186], "angles_deg": [89.5, 88.9, 90.0], "volume_per_cation_site_A3": 33.57, "by_element": {"La": {"coordination": 7.5, "bond_A": 2.379, "bader_charge_e": 2.14}, "Zr": {"coordination": 6.6, "bond_A": 2.132, "bader_charge_e": 2.69}, "Ta": {"coordination": 5.7, "bond_A": 1.999, "bader_charge_e": 3.02}, "O": {"coordination": 3.2, "bond_A": 2.129, "bader_charge_e": -1.34}}, "mean_anion_shifts_from_fluorite_A": {"tetragonal_along_a": 0.28, "polar_along_c": 0.141, "antipolar_along_c": 0.11}, "mean_stress_in_the_plane_GPa": -9.6}, "gap_eV": {"r²SCAN+rVV10": 4.25, "HSE06": 5.38}}}, "across the cation planes": {"motion": "The threefold oxygens go on through a plane of cations, by the Pbcm structure. That moves charge the opposite way to the other two routes.", "barrier_meV_per_formula_unit": {"r²SCAN+rVV10": 104.3, "r²SCAN": 113.0, "PBEsol": 108.1, "LDA": 110.1, "HSE06": 131.9}, "polarisation_uC_per_cm2": {"r²SCAN+rVV10": 66.2, "r²SCAN": 67.2, "PBEsol": 66.9, "LDA": 68.3}, "steepest_slope_as_a_field_there_and_back_MV_per_cm": {"r²SCAN+rVV10": [13.0, 12.1], "r²SCAN": [13.8, 12.8], "PBEsol": [14.1, 13.1], "LDA": [15.2, 14.3]}, "reversed_state's_energy_meV_per_formula_unit": {"r²SCAN+rVV10": -0.1, "r²SCAN": -0.1, "PBEsol": -0.4, "LDA": -0.3}, "r²SCAN+rVV10": {"anions'_mean_travel_against_the_cations_A": 0.708, "effective_charge_of_an_anion_over_that_travel_e": -1.96, "images": {"charge_switched_uC_per_cm2": [0.0, 7.6, 17.1, 29.7, 45.9, 65.6, 84.3, 100.5, 114.0, 124.6, 132.3], "energy_meV_per_formula_unit": [0.0, 6.4, 27.3, 61.3, 92.3, 103.9, 92.6, 62.9, 29.5, 6.4, -0.1], "largest_force_left_eV_per_A": 0.07}}, "top": {"r²SCAN+rVV10": {"a_b_c_A": [5.185, 4.995, 5.153], "angles_deg": [90.7, 89.7, 90.0], "volume_per_cation_site_A3": 33.36, "by_element": {"La": {"coordination": 6.8, "bond_A": 2.391, "bader_charge_e": 2.13}, "Zr": {"coordination": 6.2, "bond_A": 2.121, "bader_charge_e": 2.67}, "Ta": {"coordination": 5.8, "bond_A": 1.984, "bader_charge_e": 3.0}, "O": {"coordination": 3.0, "bond_A": 2.106, "bader_charge_e": -1.33}}, "mean_anion_shifts_from_fluorite_A": {"tetragonal_along_a": 0.37, "polar_along_c": 0.639, "antipolar_along_c": 0.641}, "mean_stress_in_the_plane_GPa": -5.8}, "gap_eV": {"r²SCAN+rVV10": 4.03, "HSE06": 5.09}}}}, "easiest_uniform_route": {"r²SCAN+rVV10": "by the tetragonal structure", "r²SCAN": "by the tetragonal structure", "PBEsol": "by the tetragonal structure or with the layers changing roles (within 2 meV)", "HSE06": "by the tetragonal structure"}, "lowest_free_path_found": {"search": "PET-MAD relaxed 14 paths, towards 3 reversed states. The one that was kept, by its r²SCAN+rVV10 top, began as the route by the tetragonal structure, taken as a moving front. It has 2 high summits in PET-MAD, of which r²SCAN+rVV10 refined 1.", "barrier_meV_per_formula_unit": {"r²SCAN+rVV10": 18.8, "r²SCAN": 18.6, "PBEsol": 15.7, "LDA": 11.3, "HSE06": 17.2}, "r²SCAN+rVV10": {"barrier_eV_per_cell": 0.6, "barrier_over_the_lowest_uniform_one": 0.64, "rows_of_oxygen_at_the_top": {"under a fifth of the way": 4, "on their way": 4, "over four fifths of the way": 0}}, "top": {"r²SCAN+rVV10": {"a_b_c_A": [5.185, 4.995, 5.204], "angles_deg": [88.1, 89.7, 90.0], "volume_per_cation_site_A3": 33.67, "by_element": {"La": {"coordination": 7.5, "bond_A": 2.394, "bader_charge_e": 2.15}, "Zr": {"coordination": 6.6, "bond_A": 2.132, "bader_charge_e": 2.69}, "Ta": {"coordination": 6.2, "bond_A": 2.021, "bader_charge_e": 3.03}, "O": {"coordination": 3.3, "bond_A": 2.13, "bader_charge_e": -1.34}}, "mean_anion_shifts_from_fluorite_A": {"tetragonal_along_a": 0.3, "polar_along_c": 0.193, "antipolar_along_c": 0.151}, "mean_stress_in_the_plane_GPa": -8.7}, "gap_eV": {"r²SCAN+rVV10": 4.07, "HSE06": 5.19}}}, "changes": {"from": "ZrO2 with La on 6.25% of the cation sites and Ta on 6.25% of the cation sites, as a (001) film at 0% biaxial strain", "the barrier to uniform reversal by the tetragonal structure, in meV per formula unit": {"r²SCAN+rVV10": 0.6, "r²SCAN": 1.7, "PBEsol": -1.7, "HSE06": -0.6, "methods_agree_on_the_sign": "too close to tell"}, "the barrier to uniform reversal with the layers changing roles, in meV per formula unit": {"r²SCAN+rVV10": 4.1, "r²SCAN": 5.2, "LDA": -0.8, "HSE06": 2.9, "methods_agree_on_the_sign": "too close to tell among these, but there is no value in PBEsol", "note": "The other case's record lists a doubt on this."}, "the barrier to uniform reversal across the cation planes, in meV per formula unit": {"r²SCAN+rVV10": -19.3, "r²SCAN": -23.6, "PBEsol": -19.9, "LDA": -14.8, "HSE06": -25.5, "methods_agree_on_the_sign": "yes"}, "the barrier on the lowest free path found, in meV per formula unit": {"r²SCAN+rVV10": -1.5, "r²SCAN": 0.9, "PBEsol": -3.5, "LDA": -6.7, "HSE06": -0.3, "methods_agree_on_the_sign": "too close to tell"}, "the polarisation that reverses by the tetragonal structure, in μC/cm²": {"r²SCAN+rVV10": 6.3, "r²SCAN": 7.0, "PBEsol": 5.7, "LDA": 4.4, "methods_agree_on_the_sign": "yes"}, "the polarisation that reverses across the cation planes, in μC/cm²": {"r²SCAN+rVV10": -1.5, "r²SCAN": -2.3, "PBEsol": -0.9, "LDA": 0.6, "methods_agree_on_the_sign": "no"}}, "r²SCAN+rVV10_structure_at_the_top_by_the_tetragonal_structure": {"cell_A": [[10.369, 0.0, 0.0], [0.0, 9.99, 0.0], [0.165, 0.15, 10.381]], "fractional_positions": {"La": "0.0047 0.0028 0.0161; 0.5076 0.4971 0.5128", "Zr": "0.0079 0.0030 0.5121; 0.9917 0.2481 0.2652; 0.9934 0.2451 0.7571; 0.0022 0.5024 0.0131; 0.0101 0.5030 0.5132; 0.9933 0.7445 0.2628; 0.9920 0.7468 0.7591; 0.2459 0.0081 0.2582; 0.2443 0.0061 0.7548; 0.2626 0.2434 0.0034; 0.2591 0.2451 0.5081; 0.2401 0.5043 0.7615; 0.2626 0.7474 0.0066; 0.2565 0.7503 0.5069; 0.5081 0.0027 0.0130; 0.5061 0.9989 0.5103; 0.4953 0.2445 0.2590; 0.4939 0.2395 0.7593; 0.5075 0.5051 0.0070; 0.4929 0.7430 0.2531; 0.7399 0.0098 0.2619; 0.7476 0.0014 0.7635; 0.7570 0.2517 0.0109; 0.7633 0.2450 0.5149; 0.7422 0.5098 0.2552; 0.7490 0.5047 0.7626; 0.7584 0.7533 0.0120; 0.7635 0.7449 0.5064", "Ta": "0.2388 0.5053 0.2536; 0.4915 0.7448 0.7569", "O": "0.1450 0.1476 0.1460; 0.1085 0.1399 0.3902; 0.1414 0.1296 0.6336; 0.1235 0.1503 0.8782; 0.0805 0.4076 0.1789; 0.1719 0.4017 0.4065; 0.0965 0.3866 0.6583; 0.1671 0.4015 0.9239; 0.1496 0.6317 0.1384; 0.1069 0.6377 0.3876; 0.1443 0.6310 0.6348; 0.1016 0.6362 0.8884; 0.1078 0.8806 0.1761; 0.1686 0.8996 0.4176; 0.0907 0.8871 0.6583; 0.1693 0.8826 0.8981; 0.3910 0.1253 0.1386; 0.3563 0.0997 0.3960; 0.3923 0.1200 0.6375; 0.3617 0.1035 0.8910; 0.3268 0.3725 0.1576; 0.4040 0.3418 0.3985; 0.3424 0.3651 0.6570; 0.4169 0.3535 0.9102; 0.3903 0.6176 0.1336; 0.3451 0.6147 0.3710; 0.3877 0.6320 0.6500; 0.3569 0.6122 0.8870; 0.3510 0.8737 0.1396; 0.4190 0.8484 0.4060; 0.3443 0.8681 0.6485; 0.4213 0.8517 0.8970; 0.6382 0.1324 0.1310; 0.6038 0.1299 0.3813; 0.6434 0.1238 0.6315; 0.6073 0.1413 0.8871; 0.5828 0.3937 0.1616; 0.6743 0.3782 0.3974; 0.6071 0.3791 0.6787; 0.6687 0.4071 0.9237; 0.6397 0.6323 0.1278; 0.6199 0.6463 0.3738; 0.6453 0.6431 0.6476; 0.5992 0.6471 0.8827; 0.5952 0.8891 0.1625; 0.6679 0.8972 0.4211; 0.5820 0.8872 0.6736; 0.6617 0.9016 0.9194; 0.8780 0.1319 0.1534; 0.8571 0.1089 0.3966; 0.8950 0.1169 0.6412; 0.8515 0.1277 0.8826; 0.8423 0.3748 0.1477; 0.9238 0.3516 0.4180; 0.8474 0.3662 0.6538; 0.9164 0.3636 0.9028; 0.8932 0.6253 0.1398; 0.8603 0.6047 0.3920; 0.8949 0.6173 0.6413; 0.8524 0.6139 0.8967; 0.8435 0.8668 0.1584; 0.9186 0.8531 0.4108; 0.8376 0.8656 0.6485; 0.8942 0.8603 0.8872"}}, "run_times": ["tighter r²SCAN+rVV10 relaxations of the phases in our DFT code, 6 runs (96 atoms): 55 to 202 s each on 8 vCPUs (AMD EPYC 9755, Intel Xeon).", "one route's r²SCAN+rVV10 relaxations and elastic bands in our DFT code, with starts and steps from PET-MAD, 3 runs (96 atoms): 659 to 1,210 s each on 8 vCPUs (AMD EPYC 9755).", "a search for paths with PET-MAD, and its r²SCAN+rVV10 saddles in our DFT code, 2 runs (96 atoms): 1,127 to 1,716 s each on 16 vCPUs (AMD EPYC 9755, Intel Xeon 6975P-C).", "r²SCAN+rVV10 single points in our DFT code, with a search for lower electronic states and Bader charges (96 atoms): 1,589 s on 8 vCPUs (AMD EPYC 9755).", "the phases, bands and saddle relaxed again in r²SCAN, in our DFT code, with steps from PET-MAD (96 atoms): 2,273 s on 8 vCPUs (AMD EPYC 9755).", "tighter r²SCAN relaxations of the phases in our DFT code (96 atoms): 333 s on 8 vCPUs (Intel Xeon 6975P-C).", "r²SCAN single points in our DFT code, with a search for lower electronic states (96 atoms): 722 s on 8 vCPUs (AMD EPYC 9755).", "the phases, bands and saddle relaxed again in PBEsol, in our DFT code, with steps from PET-MAD (96 atoms): 1,045 s on 8 vCPUs (AMD EPYC 9755).", "tighter PBEsol relaxations of the phases in our DFT code (96 atoms): 228 s on 8 vCPUs (AMD EPYC 9755).", "PBEsol single points in our DFT code, with a search for lower electronic states (96 atoms): 176 s on 8 vCPUs (AMD EPYC 9755).", "the phases, bands and saddle relaxed again in LDA, in our DFT code, with steps from PET-MAD (96 atoms): 1,345 s on 8 vCPUs (AMD EPYC 9755).", "tighter LDA relaxations of the phases in our DFT code (96 atoms): 166 s on 8 vCPUs (AMD EPYC 9755).", "LDA single points in our DFT code, with a search for lower electronic states (96 atoms): 198 s on 8 vCPUs (AMD EPYC 9755).", "HSE06 single points in our DFT code, with a search for lower electronic states (96 atoms): 68 s on one H100.", "r²SCAN+rVV10 single points in our DFT code, with a search for lower electronic states and Berry phases (96 atoms): 2,310 s on 8 vCPUs (AMD EPYC 9755).", "r²SCAN single points in our DFT code, with a search for lower electronic states and Berry phases (96 atoms): 1,899 s on 8 vCPUs (AMD EPYC 9755).", "PBEsol single points in our DFT code, with a search for lower electronic states and Berry phases (96 atoms): 496 s on 8 vCPUs (AMD EPYC 9755).", "LDA single points in our DFT code, with a search for lower electronic states and Berry phases (96 atoms): 505 s on 8 vCPUs (AMD EPYC 9755)."]}